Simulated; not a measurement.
{"formula": "Mg3PdCu2In3", "space_group": "P-62m", "property": "optical response and colour of a metal", "method": {"name": "r²SCAN", "program": "dft", "known_error": "In our tests on 21 metals, its reflectance near 633 nm missed the measured one by 4 percentage points in the median, but by 19 to 28 in copper, TiN and AuAl₂, and in an earlier test by 38 in VN."}, "notes": ["The spectrum is that of independent particles, without local fields or spin–orbit coupling. The free electrons' damping isn't calculated, but taken as 0.1 eV. The transitions between bands are smeared by 0.1 eV, and their lifetimes, which would smooth peaks and dips, are left out.", "A reflectance is a flat surface's at normal incidence, and the colour is that of its mirror reflection in daylight. They and ε are means over polarisations. The film is free-standing and has that mean ε, and the sunlight is AM1.5G. The sphere is far smaller than the wavelength, and a value for a range is a mean over photon energy. The dip is the lowest clear local minimum from 390 to 750 nm, and its place is only rough.", "r²SCAN puts the filled d bands of Cu too high, so any transitions from them begin too low, in a true metal by some tenths of an eV.", "The lowest plasmon is taken as the first energy at which ε₁ rises through zero with an ε₂ under 2, or under 5 if that zero is sharp. The strongest peak of energy loss can lie far higher. Over 8 eV ε₁ often grazes zero, so the plasmon can be many eV wide, and another zero could have counted. Its energy hasn't been tested against measurement."], "values": {"unscreened_plasma_energy_of_free_electrons_eV": 6.01, "least_unscreened_plasma_energy_over_polarisations_eV": 5.85, "polarisation_of_plasmon_and_onset": "none, as they are those of the mean ε", "lowest_plasmon_eV": 11.69, "interband_onset_eV": null, "reflectance_percent": {"450 nm": 76, "550 nm": 73, "633 nm": 70, "650 nm": 69}, "permittivity_at_633_nm": {"ε1": -14, "ε2": 23}, "dip_in_reflectance": {"wavelength_nm": 700, "reflectance_percent": 66}, "interband_ε2": {"0.5 eV": 140, "0.75 eV": 96, "1 eV": 53, "1.25 eV": 32, "1.5 eV": 20, "2 eV": 22, "3 eV": 9.1, "5 eV": 3.8}, "plasmonic_quality_−ε1/ε2_at_633_nm": 0.61, "colour_CIELAB": {"L*": 88, "a*": -1, "b*": -2, "C*": 3}, "sunlight_absorbed_by_an_opaque_piece_percent": 23, "daylight_through_a_10_nm_film_percent": 18, "width_of_hyperbolic_range_eV": 0.0, "absorption_of_a_small_sphere_in_water_um2_per_um3": {"400 to 700 nm": 9.6, "700 to 1350 nm": 3.5}, "mean_interband_ε2_from_800_to_2500_nm": 65}, "structure": {"cell": {"a": 7.681, "c": 3.201}, "sites": [["Mg", "3f", 0.279, 0, 0], ["Pd", "1b", 0, 0, 0.5], ["Cu", "2c", "1/3", "2/3", 0], ["In", "3g", 0.6202, 0, 0.5]], "relaxed_in": "r²SCAN", "starting_structure": "a calculated one from the Alexandria database"}, "ground_state": {"method": "r²SCAN", "program": "dft", "energy_above_hull_meV_per_atom": 65, "magnetic_order": "none"}, "notes_on_the_results": {"notes": ["The free electrons' plasma energy is 6.01 eV (5.8 across c and 6.3 along c). With the transitions between bands, the lowest plasmon lies at 11.69 eV, where the mean ε₁ rises through zero and ε₂, with the free electrons' part, is 0.69.", "The mean ε₂ of the transitions between bands is already over 1 at 0.3 eV, the lowest energy that is looked at, so no onset is given. A clear window, in which it stays under 1 just above the plasmon, is looked for only where the plasmon lies under 5 eV.", "At 633 nm, by axis, ε is −3.0 + 27i across c and −35 + 14i along c. Depending on the polarisation, it reflects 60% across c and 89% along c, a contrast of 28 points by the unrounded values.", "Between 0.5 and 5 eV, a small sphere of it in water absorbs with its most prominent peak at 1.68 eV, where its cross-section for each volume is 7.8 μm² per μm³ and ε is −5.3 + 17i for the polarisation that absorbs most. By 5 eV that cross-section has risen further, to 132. The sphere's plasmon needs ε₁ near −3.5 and a small ε₂."]}, "run_times": {"this_property": ["r²SCAN single point with independent-particle optics (9 atoms, 504 k-points, 120 bands, k·p interpolation between the k-points): 1.8 min on 4 vCPUs (AMD EPYC)."]}}